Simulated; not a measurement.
{"material": "P4/nmm ZrSiS(001) on Cmcm CaAg(010)", "family": "joints between two conductors", "design": {"substrate": "CaAg", "film": "ZrSiS", "fit": 1}, "method": "One abrupt interface between two stoichiometric slabs in vacuum, at 0 K, with the film strained to the substrate. Indices are on the axes of each space group's standard setting. Each crystal was relaxed beforehand in r²SCAN+rVV10 in VASP. The learned potential PET-MAD ranked its faces and endings, and with D3 chose the arrangement, and but for magnetic metals and some other magnets set the film's thinning and inner displacements and each slab's far face, which DFT holds as they are. r²SCAN+rVV10 in our DFT code (PAW, 480 eV, dipole correction) relaxed up to 6 Å on each side of the interface, and the same atoms of each slab alone, for up to three pairs of endings. The values are those of the pair with the highest work of separation less the cost of its two cuts, which is the potential's less what the bare slabs gain in DFT.", "check_against_measurements": {"summary": "The works were compared with published values for 30 pairs. The 6 pairs of solid elements, whose values rest on estimated surface energies, were 0.27 J/m² off (root mean square), but the 24 of a metal on a carbide, nitride or boride, mostly measured as liquid drops and then raised by 28% (the median by which the solid metals' calculated surface energies exceed their liquids' measured surface tensions), were 1.3 J/m² too high on average, and their differences hardly beat predicting none (1.15 against 1.26 J/m²). The work functions of 41 faces, nearly all of elements, were 0.31 eV off, and 0.11 eV too low on average. Works between other compounds, and the distance, are unchecked. About a fifth of the library was added after this comparison: most of its magnets, ordered alloys and semimetals, every crystal of over 24 atoms, and those with Pr, Nd or a noble gas.", "properties": {"work of separation": {"bar": "missed, with an error in a change of 1.18 J/m², against a bar of 0.45 and 1.44 for predicting no change", "least_change_taken_as_resolved": "1.45 J/m²"}, "contact potential": {"bar": "missed, with an error in a change of 0.41 eV, against a bar of 0.30 and 0.82 for predicting no change", "least_change_taken_as_resolved": "0.45 eV"}}}, "warnings": ["Nothing tests how far the two crystals would react in time, or whether this interface could be grown. Other faces, endings or oxygen contents can give very different values."], "caution": "Some of these results are doubtful; see the notes after them.", "substrate": {"formula": "CaAg", "space_group": "Cmcm", "lattice_lengths_A": [3.979, 11.276, 4.695], "face": "(010)", "cells_in_the_ending": 1, "outer_planes_before_relaxing": "Ca, Ag at 0.8 Å, Ag at 2.4 Å", "on_the_relaxed_bare_face": "each element's outermost atom lies at a depth of 0.0 Å for Ca and 0.8 Å for Ag", "bare_work_function_eV": 2.77}, "film": {"formula": "ZrSiS", "space_group": "P4/nmm", "lattice_lengths_A": [3.544, 3.544, 8.116], "face": "(001)", "cells_in_the_ending": 1, "outer_planes_before_relaxing": "S, Zr at 0.9 Å", "on_the_relaxed_bare_face": "each element's outermost atom lies at a depth of 0.0 Å for S, 1.0 Å for Zr and 3.1 Å for Si", "note": "The lattice lengths are the unstrained crystal's, and the bare levels the strained film's.", "bare_work_function_eV": 4.86}, "fit": "6 cells of ZrSiS(001) on 4 of CaAg(010), with [1-20] along [100], in 74.7 Å² and 120 atoms; the film is strained by +4.0% and −4.6% in the plane and +0.5% along its normal", "values": {"work_of_separation_J_per_m2": 1.19, "shortest_distance_across_A": 2.68, "contact_potential_eV": 2.08}, "standard_errors": {}, "definitions": {"work_of_separation_J_per_m2": "The energy to part the interface into two relaxed slabs, with the film still strained.", "shortest_distance_across_A": "The shortest distance between an atom of the substrate and one of the film.", "contact_potential_eV": "The film's work function less the substrate's, on the bare faces that join."}, "search": ["the learned potential PET-MAD, with D3's dispersion, relaxed 32 placings, and has a work of separation of 1.33 J/m² for this one", "CaAg ends, before relaxing and in one cell of its face, in Ca, Ag at 0.8 Å, Ag at 2.4 Å", "ZrSiS ends, before relaxing and in one cell of its face, in S, Zr at 0.9 Å"], "other_endings": [], "bonding": "shortest distance across 2.68 Å (S–Ca, the film's atom first); contacts within 1.17 times their covalent radii and 0.7 Å of both atoms' shortest: S–Ca 9.4 per nm² at 2.68–2.96 Å, Zr–Ca 2.7 per nm² at 3.52–3.56 Å", "structure": {"cell_A": [[-7.959, 0.0, 0.0], [-3.979, -9.391, 0.0], [0.0, 0.0, 44.8]], "symbols": "Ca Ag Ag Ca Ca Ag Ag Ca Ca Ag Ag Ca Ca Ag Ag Ca Ca Ag Ag Ca Ca Ag Ag Ca Ca Ag Ag Ca Ca Ag Ag Ca Ca Ag Ag Ca Ca Ag Ag Ca Ca Ag Ag Ca Ca Ag Ag Ca S Zr Si Si Zr S S Zr Si Si Zr S S Zr Si Si Zr S S Zr Si Si Zr S S Zr Si Si Zr S S Zr Si Si Zr S S Zr Si Si Zr S S Zr Si Si Zr S S Zr Si Si Zr S S Zr Si Si Zr S S Zr Si Si Zr S S Zr Si Si Zr S", "substrate_atoms": 48, "positions_from_the_learned_potential_A": [[-3.98, -3.52, 6.84], [-5.97, -1.17, 7.61], [-5.97, -3.52, 9.23], [-3.98, -1.17, 9.99], [-5.97, -3.52, 12.4], [-3.98, -1.17, 13.18], [-7.96, -3.52, 14.83], [-5.97, -1.17, 15.6], [-3.99, -3.52, 18.03], [-5.99, -1.18, 18.84], [-6.06, -3.52, 20.39], [-8.01, -1.05, 21.33], [-7.96, -3.52, 6.84], [-1.99, -1.17, 7.61], [-1.99, -3.52, 9.23], [-7.96, -1.17, 9.99], [-1.99, -3.52, 12.4], [-7.96, -1.17, 13.18], [-3.98, -3.52, 14.83], [-1.99, -1.17, 15.6], [-7.96, -3.48, 18.0], [-2.0, -1.18, 18.81], [-1.97, -3.53, 20.37], [-3.96, -1.29, 21.34], [-3.98, -8.22, 6.84], [-5.97, -5.87, 7.61], [-5.97, -8.22, 9.23], [-3.98, -5.87, 9.99], [-5.97, -8.22, 12.4], [-3.98, -5.87, 13.18], [-7.96, -8.22, 14.83], [-5.97, -5.87, 15.6], [-3.99, -8.21, 18.01], [-6.08, -5.86, 18.75], [-5.99, -8.21, 20.36], [-7.96, -5.91, 21.3], [-7.96, -8.22, 6.84], [-9.95, -5.87, 7.61], [-9.95, -8.22, 9.23], [-7.96, -5.87, 9.99], [-9.95, -8.22, 12.4], [-7.96, -5.87, 13.18], [-3.98, -8.22, 14.83], [-9.95, -5.87, 15.6], [-7.97, -8.27, 17.99], [-9.85, -5.87, 18.75], [-9.91, -8.22, 20.37], [-3.99, -5.85, 21.01], [-6.3, -5.17, 37.96], [-8.62, -4.39, 37.0], [-6.97, -3.61, 34.85], [-7.96, -5.96, 34.82], [-6.3, -5.18, 32.67], [-8.62, -4.4, 31.78], [-6.3, -5.17, 29.79], [-8.62, -4.39, 28.89], [-6.96, -3.61, 26.75], [-7.96, -5.96, 26.71], [-6.31, -5.16, 24.6], [-8.61, -4.38, 23.53], [-9.62, -6.74, 37.96], [-3.98, -5.96, 37.0], [-2.32, -5.18, 34.85], [-3.32, -7.52, 34.82], [-9.61, -6.74, 32.67], [-3.98, -5.96, 31.78], [-9.62, -6.74, 29.79], [-3.98, -5.96, 28.89], [-2.32, -5.17, 26.74], [-3.32, -7.53, 26.71], [-9.61, -6.75, 24.6], [-3.98, -5.96, 23.66], [-4.98, -8.3, 37.96], [-7.3, -7.52, 37.0], [-5.64, -6.74, 34.85], [-6.63, -9.09, 34.82], [-4.97, -8.31, 32.67], [-7.29, -7.53, 31.78], [-4.97, -8.31, 29.79], [-7.29, -7.52, 28.89], [-5.64, -6.74, 26.74], [-6.63, -9.08, 26.71], [-4.99, -8.31, 24.57], [-7.31, -7.53, 23.51], [-4.31, -0.48, 37.96], [-10.61, -9.09, 37.0], [-8.96, -8.31, 34.85], [-5.97, -1.26, 34.82], [-4.31, -0.48, 32.67], [-10.61, -9.09, 31.78], [-4.31, -0.48, 29.79], [-10.61, -9.09, 28.89], [-8.96, -8.3, 26.75], [-5.97, -1.26, 26.72], [-4.33, -0.47, 24.63], [-10.63, -9.13, 23.48], [-7.63, -2.04, 37.96], [-1.99, -1.26, 37.0], [-0.33, -0.48, 34.85], [-1.33, -2.83, 34.82], [-7.63, -2.05, 32.67], [-1.99, -1.27, 31.78], [-7.63, -2.04, 29.79], [-1.99, -1.26, 28.89], [-0.33, -0.48, 26.74], [-1.33, -2.83, 26.71], [-7.6, -2.05, 24.62], [-1.99, -1.26, 23.48], [-2.99, -3.61, 37.96], [-5.31, -2.83, 37.0], [-3.65, -2.05, 34.85], [-4.64, -4.39, 34.82], [-2.98, -3.61, 32.67], [-5.3, -2.83, 31.78], [-2.98, -3.61, 29.79], [-5.3, -2.83, 28.89], [-3.64, -2.04, 26.74], [-4.64, -4.39, 26.71], [-2.97, -3.6, 24.57], [-5.27, -2.78, 23.47]], "relaxed_positions_A": [[-3.98, -3.52, 6.84], [-5.97, -1.17, 7.61], [-5.97, -3.52, 9.23], [-3.98, -1.17, 9.99], [-5.97, -3.52, 12.4], [-3.98, -1.17, 13.18], [-7.96, -3.52, 14.83], [-5.97, -1.17, 15.6], [-3.98, -3.53, 18.02], [-5.98, -1.18, 18.83], [-6.08, -3.53, 20.36], [-8.01, -1.03, 21.3], [-7.96, -3.52, 6.84], [-1.99, -1.17, 7.61], [-1.99, -3.52, 9.23], [-7.96, -1.17, 9.99], [-1.99, -3.52, 12.4], [-7.96, -1.17, 13.18], [-3.98, -3.52, 14.83], [-1.99, -1.17, 15.6], [-7.95, -3.47, 17.98], [-2.0, -1.18, 18.8], [-1.93, -3.54, 20.31], [-3.95, -1.34, 21.3], [-3.98, -8.22, 6.84], [-5.97, -5.87, 7.61], [-5.97, -8.22, 9.23], [-3.98, -5.87, 9.99], [-5.97, -8.22, 12.4], [-3.98, -5.87, 13.18], [-7.96, -8.22, 14.83], [-5.97, -5.87, 15.6], [-3.99, -8.21, 18.02], [-6.11, -5.86, 18.75], [-6.02, -8.22, 20.31], [-7.96, -5.91, 21.29], [-7.96, -8.22, 6.84], [-9.95, -5.87, 7.61], [-9.95, -8.22, 9.23], [-7.96, -5.87, 9.99], [-9.95, -8.22, 12.4], [-7.96, -5.87, 13.18], [-3.98, -8.22, 14.83], [-9.95, -5.87, 15.6], [-7.98, -8.29, 17.98], [-9.82, -5.89, 18.75], [-9.88, -8.23, 20.35], [-3.99, -5.86, 20.99], [-6.3, -5.16, 38.05], [-8.62, -4.38, 37.09], [-6.97, -3.6, 34.94], [-7.96, -5.95, 34.91], [-6.3, -5.17, 32.76], [-8.62, -4.38, 31.87], [-6.3, -5.16, 29.88], [-8.62, -4.38, 28.99], [-6.96, -3.6, 26.82], [-7.96, -5.94, 26.77], [-6.3, -5.15, 24.67], [-8.6, -4.39, 23.57], [-9.62, -6.73, 38.05], [-3.98, -5.94, 37.09], [-2.32, -5.17, 34.94], [-3.32, -7.51, 34.91], [-9.61, -6.73, 32.76], [-3.98, -5.95, 31.87], [-9.62, -6.73, 29.88], [-3.98, -5.94, 28.99], [-2.32, -5.16, 26.81], [-3.32, -7.52, 26.77], [-9.61, -6.74, 24.67], [-3.98, -5.94, 23.67], [-4.98, -8.29, 38.05], [-7.3, -7.51, 37.09], [-5.64, -6.73, 34.94], [-6.63, -9.08, 34.91], [-4.97, -8.3, 32.76], [-7.29, -7.51, 31.87], [-4.97, -8.29, 29.88], [-7.29, -7.51, 28.99], [-5.64, -6.73, 26.81], [-6.63, -9.07, 26.77], [-4.98, -8.3, 24.64], [-7.32, -7.5, 23.55], [-4.31, -0.47, 38.05], [-10.61, -9.07, 37.09], [-8.96, -8.3, 34.94], [-5.97, -1.25, 34.91], [-4.31, -0.47, 32.76], [-10.61, -9.08, 31.87], [-4.31, -0.47, 29.88], [-10.61, -9.07, 28.99], [-8.96, -8.29, 26.82], [-5.97, -1.25, 26.78], [-4.33, -0.46, 24.69], [-10.64, -9.12, 23.53], [-7.63, -2.03, 38.05], [-1.99, -1.25, 37.09], [-0.33, -0.47, 34.94], [-1.33, -2.82, 34.91], [-7.62, -2.04, 32.76], [-1.99, -1.25, 31.87], [-7.63, -2.03, 29.88], [-1.99, -1.25, 28.99], [-0.33, -0.46, 26.81], [-1.32, -2.82, 26.76], [-7.6, -2.04, 24.68], [-1.99, -1.24, 23.52], [-2.99, -3.6, 38.05], [-5.31, -2.81, 37.09], [-3.65, -2.04, 34.94], [-4.64, -4.38, 34.91], [-2.98, -3.6, 32.76], [-5.3, -2.82, 31.87], [-2.98, -3.6, 29.88], [-5.3, -2.81, 28.99], [-3.64, -2.03, 26.81], [-4.63, -4.37, 26.77], [-2.98, -3.59, 24.64], [-5.26, -2.76, 23.52]], "largest_force_eV_per_A": 0.02}, "notes_on_the_results": {"warnings": ["ZrSiS has few states at its Fermi level, which its faces, strain or doping can therefore move, and it's calculated without spin–orbit coupling."]}, "run_times": ["structure search with the learned potential PET-MAD and D3 (120 atoms): 115 s on 16 vCPUs (Intel Xeon).", "r²SCAN+rVV10 relaxation of a slab in our DFT code, 2 runs (72 to 120 atoms): 54 to 483 s each on 16 vCPUs (Intel Xeon).", "r²SCAN+rVV10 single point of a slab in our DFT code (120 atoms): 332 s on 60 vCPUs (Intel Xeon).", "r²SCAN+rVV10 relaxation of a slab in our DFT code (48 atoms): 59 s on 16 vCPUs (AMD EPYC).", "r²SCAN+rVV10 single point of a slab in our DFT code (48 atoms): 734 s on 16 vCPUs (Intel Xeon).", "r²SCAN+rVV10 single point of a slab in our DFT code (72 atoms): 175 s on 16 vCPUs (Intel Xeon)."]}